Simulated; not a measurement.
{"formula": "KBa2CeF8", "space_group": "I-4m2", "property": "relaxed structure and formation energy", "method": {"name": "r²SCAN+U (U = 1 eV on Ce)", "program": "dft", "known_error": "On oxides and halides of Ce and uranium in our tests, it missed measured formation enthalpies by 0.04 eV per atom on average."}, "notes": ["A learned potential took the relaxation's first steps, and DFT finished it. No distortion of lower symmetry was looked for, except any that an order of spins or orbitals brings, so the crystal may be unstable against one.", "The hull is built from a list of measured and predicted phases of these elements, in the same method. Most of those were relaxed by a learned potential and then loosely by DFT, which in a few left the potential's cell as it was.", "The energies of the metals with a U, and of O₂, F₂ and Cl₂, each have a shift that is fitted to measured formation enthalpies.", "In our tests on fluorides of Cr and Co, the method favoured the metal's higher valence by about 0.2 eV per metal atom, which bears on the energy above the hull.", "A label such as Ba1 counts that element's sites, in the structure's order.", "The formation energy is relative to bcc K, bcc Ba, Ce's fitted energy and F₂'s fitted energy.", "Our list of phases has no other structure of this formula, so none was compared.", "In our tests on UO₂, CeO₂ and CeF₃, the gap in r²SCAN+U was about 1 to 3 eV too narrow (against the measured gaps in Chen and Kaltsoyannis, J. Phys. Chem. C 126, 11426, 2022; Lukens et al., Chemical Science, 2023; and Itoh et al., Journal of Luminescence, 2009).", "r²SCAN+U can choose the wrong magnetic order, or give one to a crystal that really has none."], "caution": "Some of these results are doubtful; see the notes after them.", "values": {"formation_energy_eV_per_atom": -4.091, "energy_above_hull_meV_per_atom": 15, "band_gap_eV": 2.04, "gap_is_direct": true, "least_direct_gap_eV": 2.04, "density_g_per_cm3": 4.57, "volume_Å3_per_atom": 18.34, "magnetic_order": "ferromagnetic", "kind_of_order_is_decided_in_this_method": false, "net_moment_μB_per_formula_unit": 1.0, "dimensions_of_bonding": 3, "is_polar": false, "nearest_neighbours_Å": {"Ce–F": 2.43, "Ba–F": 2.66, "K–F": 2.71}, "neighbours": {"K": "8 F at 2.71 Å [KF₈ cube]", "Ba1": "8 F at 2.66 Å [BaF₈ cube]", "Ba2": "8 F at 2.67 Å [BaF₈ cube]", "Ce": "8 F at 2.43 Å [CeF₈ cube]", "F": "1 Ce at 2.43 Å, 2 Ba at 2.66 and 2.67 Å and 1 K at 2.71 Å"}, "lowest_mixture_of_other_formulas": [{"formula": "BaF2", "space_group": "Fm-3m", "share_of_atoms": 0.5, "formation_energy_eV_per_atom": -4.197, "structure_is_from": "the Materials Project"}, {"formula": "KCeF4", "space_group": "Pnma", "share_of_atoms": 0.5, "formation_energy_eV_per_atom": -4.015, "structure_is_from": "the Materials Project"}], "energy_above_that_mixture_meV_per_atom": 15}, "structure": {"cell": {"a": 6.026, "c": 12.124}, "sites": [["K", "2a", 0, 0, 0], ["Ba", "2b", 0, 0, 0.5], ["Ba", "2c", 0, 0.5, 0.25], ["Ce", "2d", 0, 0.5, 0.75], ["F", "16j", 0.2299, 0.2626, 0.6347]], "relaxed_in": "r²SCAN+U (U = 1 eV on Ce)", "before_relaxation": {"source": "a calculated one from the Alexandria database", "space_group": "I-4m2", "cell": {"a": 6.09, "c": 12.278}, "sites": [["K", "2a", 0, 0, 0], ["Ba", "2b", 0, 0, 0.5], ["Ba", "2c", 0, 0.5, 0.25], ["Ce", "2d", 0, 0.5, 0.75], ["F", "16j", 0.2284, 0.2634, 0.6353]]}}, "notes_on_the_results": {"notes": ["The lowest orders that were compared lie within 1 meV per magnetic atom of each other, so in this method the crystal would order only below about 10 K, if at all, unless other pairs of spins couple more strongly.", "Through its 8 F, each Ba shares edges with 4 Ba and 4 Ce. Through its 8 F, Ce shares edges with 8 Ba. That count leaves out K.", "The relaxed crystal is itself among the listed phases, one from Alexandria.", "The magnetic order is undecided, since the lowest states are too close to rank with confidence.", "An order of the f orbitals strains the crystal by up to 0.4% and shifts atoms by up to 0.02 Å, which is averaged out in the structure that is given. Before that averaging, Ce has 8 F (4 at 2.42 and 4 at 2.45 Å).", "Occupations of the f shells' natural orbitals, out of 1 for each spin, with U = 1 eV on Ce: Ce, majority 1.00, 0.03, 0.01 × 5 and minority 0.03, 0.01 × 6.", "The electrons with a U may settle in several states, and this is the lowest that a search found in this cell. The orbitals with a U have less symmetry than the starting structure, and the atoms were free to follow. The moment on Ce is the spin alone, without the orbital moment, which opposes the spin and is usually larger.", "The band gap is direct, at the zone-boundary point k = (0, 0, 1). Both edges of the gap belong to the majority spin. The conduction bands are as low at the zone-boundary point k = (0.5, 0.5, 0), to within 0.01 eV. Here k is in the reciprocal axes of the conventional cell."]}, "run_times": {"relaxation_and_ground_state": ["The learned potential PET-MAD, first guess at the structure, which DFT may not use (12 atoms): 16 s on 4 vCPUs (AMD EPYC).", "r²SCAN+U single point, 14 runs: from 18 s (12 atoms, 32 k-points, light settings) to 78 s (12 atoms, 75 k-points, spin-polarised) on 4 vCPUs (Intel Xeon), summing to 10 min.", "r²SCAN+U single point, 2 runs (24 atoms, spin-polarised): 46 s (90 k-points) and 55 s (32 k-points, light settings) on 16 vCPUs (Intel Xeon).", "r²SCAN+U search for the lowest filling of the orbitals, 3 runs (12 atoms, 16 k-points, spin-polarised, light settings): 17 s to 5.3 min each on 4 vCPUs (Intel Xeon), summing to 10 min.", "r²SCAN+U relaxation, 5 runs (12 atoms, spin-polarised): from 21 s (45 k-points, 4 steps) to 78 s (180 k-points, 2 steps) on 16 vCPUs, summing to 4.1 min.", "r²SCAN+U single point with band energies, 2 runs (12 atoms, 180 k-points, spin-polarised): 41 s (bands at 23 k-points) and 65 s (bands at 73 k-points) on 16 vCPUs (Intel Xeon).", "Together these used 3.4 vCPU-hours."]}}